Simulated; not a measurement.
{"formula": "CrSi4O10", "space_group": "P-1", "property": "relaxed structure and formation energy", "method": {"name": "r²SCAN+U (U = 1 eV on Cr)", "program": "dft", "known_error": "On oxides and halides with a U in our tests, it missed measured formation enthalpies by 0.03 eV per atom and volumes by 1% on average. Its competing phases and elements may have used any of our builds. Put on one zero, their energies agreed within 0.13 meV per atom in nine of ten, but about one magnetic run in fifty ended in another state."}, "notes": ["The hull is built from a list of measured and predicted phases of these elements, in the same method. Most of those were relaxed by a learned potential and then loosely by DFT, which in a few left the potential's cell as it was.", "The energies of the metals with a U, and of O₂, F₂ and Cl₂, each have a shift that is fitted to measured formation enthalpies.", "A label such as Si1 counts that element's sites, in the structure's order.", "The formation energy is relative to Cr's fitted energy, diamond Si and O₂'s fitted energy.", "In our tests on oxides, the gap in r²SCAN with a U missed measured ones by 0.5 eV on average, and was about as often too wide as too narrow.", "r²SCAN+U can choose the wrong magnetic order, or give one to a crystal that really has none."], "caution": "Some of these results are doubtful; see the notes after them.", "structure": {"cell": {"a": 7.128, "b": 8.086, "c": 9.506, "alpha": 109, "beta": 102.49, "gamma": 108.19}, "sites": [["Cr", "2i", 0.2195, 0.1769, 0.0865], ["Si", "2i", 0.0985, 0.8992, 0.2626], ["Si", "2i", 0.2709, 0.6012, 0.2513], ["Si", "2i", 0.3318, 0.1193, 0.7721], ["Si", "2i", 0.4737, 0.7993, 0.611], ["O", "2i", 0.1039, 0.1103, 0.6862], ["O", "2i", 0.0684, 0.9657, 0.1141], ["O", "2i", 0.1059, 0.6919, 0.2055], ["O", "2i", 0.1519, 0.3742, 0.1316], ["O", "2i", 0.3456, 0.9206, 0.6803], ["O", "2i", 0.3235, 0.6351, 0.4352], ["O", "2i", 0.3189, 0.0551, 0.4036], ["O", "2i", 0.3591, 0.1516, 0.9559], ["O", "2i", 0.5157, 0.3003, 0.7782], ["O", "2i", 0.5549, 0.7129, 0.7291]], "relaxed_in": "r²SCAN+U (U = 1 eV on Cr)", "before_relaxation": {"source": "a calculated one from the Materials Project", "space_group": "P-1", "cell": {"a": 7.161, "b": 7.979, "c": 9.56, "alpha": 105.05, "beta": 101.66, "gamma": 112.9}, "sites": [["Cr", "2i", 0.2402, 0.178, 0.0827], ["Si", "2i", 0.1192, 0.8782, 0.255], ["Si", "2i", 0.273, 0.5864, 0.2866], ["Si", "2i", 0.2979, 0.1264, 0.7459], ["Si", "2i", 0.4244, 0.8016, 0.6316], ["O", "2i", 0.0695, 0.1239, 0.6747], ["O", "2i", 0.0798, 0.9392, 0.1004], ["O", "2i", 0.1114, 0.664, 0.2106], ["O", "2i", 0.1666, 0.3541, 0.1811], ["O", "2i", 0.2768, 0.9099, 0.6673], ["O", "2i", 0.2889, 0.6179, 0.4655], ["O", "2i", 0.354, 0.0409, 0.3816], ["O", "2i", 0.3549, 0.1852, 0.9329], ["O", "2i", 0.4873, 0.2949, 0.7191], ["O", "2i", 0.4966, 0.7342, 0.7698]]}}, "values": {"formation_energy_eV_per_atom": -2.817, "energy_above_hull_meV_per_atom": 95, "band_gap_eV": 2.05, "gap_is_direct": false, "least_direct_gap_eV": 2.07, "density_g_per_cm3": 2.34, "volume_Å3_per_atom": 15.34, "magnetic_order": "ferromagnetic", "kind_of_order_is_decided_in_this_method": false, "net_moment_μB_per_formula_unit": 2.0, "dimensions_of_bonding": 3, "is_polar": false, "nearest_neighbours_Å": {"Si–O": 1.6, "Cr–O": 1.75}, "neighbours": {"Cr": "5 O (4 at 1.75 to 1.85 and 1 at 2.14 Å) [CrO₅ trigonal bipyramid]", "Si1, Si2, Si3 and Si4": "4 O at 1.60 to 1.66 Å [SiO₄ tetrahedron, angles 105 to 113°]", "O1, O3, O5, O6 and O7": "2 Si at 1.60 to 1.64 Å (128 to 152° apart)", "O2": "1 Si at 1.66 Å and 2 Cr at 1.85 and 2.14 Å", "O4, O8 and O10": "1 Si at 1.60 to 1.64 Å and 1 Cr at 1.75 to 1.82 Å (Si–O–Cr 131 to 140°)", "O9": "2 Si at 1.61 Å (153° apart)"}, "shortest_distances_of_other_pairs_Å": {"Si–Si": 2.92, "Cr–Si": 3.12, "Cr–Cr": 3.13}, "lowest_mixture_of_other_formulas": [{"formula": "SiO2", "space_group": "P3_221", "share_of_atoms": 0.8, "formation_energy_eV_per_atom": -3.12, "structure_is_from": "the Materials Project"}, {"formula": "CrO2", "space_group": "P4_2/mnm", "share_of_atoms": 0.2, "formation_energy_eV_per_atom": -2.077, "structure_is_from": "the Materials Project"}], "energy_above_that_mixture_meV_per_atom": 95}, "notes_on_the_results": {"notes": ["DFT reaches this structure both by itself and after a learned potential has taken the relaxation's first steps. No distortion of lower symmetry was looked for, except any that an order of spins or orbitals brings, so the crystal may be unstable against one.", "The crystal's relaxation moved far from the starting structure.", "Through its 5 O, Cr shares an edge with 1 Cr, and corners with 5 Si. Through its 4 O, Si1 shares corners with 2 Cr and 3 Si (Si–O–Si 128 to 138°). Through their 4 O, Si2 to Si4 each share corners with 1 Cr and 3 Si (Si–O–Si 128 to 153°).", "No other structure of this formula was found to lie lower.", "The magnetic order is undecided, since the lowest states are too close to rank with confidence.", "Occupations of the d shells' natural orbitals, out of 1 for each spin, with U = 1 eV on Cr: Cr, majority 0.98, 0.97, 0.38, 0.36, 0.33 and minority 0.30, 0.28, 0.27, 0.16, 0.13.", "The electrons with a U may settle in several states, and this is the lowest that a search found in this cell.", "The band gap is indirect, from the zone-boundary point k = (0, 0, 0.5) to the zone-boundary point k = (0, 0.5, 0). Both edges of the gap belong to the majority spin. The least direct gap within one spin lies at the zone-boundary point k = (0, 0.5, 0). Here k is in the reciprocal axes of the conventional cell."]}, "run_times": {"relaxation_and_ground_state": ["The learned potential PET-OMat, first guess at the structure, which DFT may not use (30 atoms): 15 s on 4 vCPUs (AMD EPYC).", "r²SCAN+U single point, 33 runs: from 9 s (30 atoms, 36 k-points, spin-polarised, light settings) to 1.9 min (120 atoms, 9 k-points, spin-polarised, light settings) on 16 vCPUs, summing to 14 min.", "r²SCAN+U search for the lowest filling of the orbitals, 3 runs (30 atoms, 8 k-points, spin-polarised, light settings): 51 to 61 s each on 4 vCPUs (Intel Xeon), summing to 2.9 min.", "r²SCAN+U relaxation, 3 runs (30 atoms, spin-polarised): from 12 s (18 k-points, 2 steps) to 49 s (18 k-points, 8 steps) on 16 vCPUs, summing to 85 s.", "r²SCAN+U single point with band energies, 2 runs (30 atoms, 100 k-points, spin-polarised): 31 s (bands at 46 k-points) and 1.7 min (bands at 94 k-points) on 16 vCPUs.", "Together these used 4.8 vCPU-hours."]}}